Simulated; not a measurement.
{"material": "amorphous Ta₂Zr₂O₉ on Si", "family": "amorphous insulators on silicon, germanium and other cubic channels", "design": {"channel": "Si", "host": "Zr", "guest": "Ta", "share": 0.5, "nitrogen": 0}, "what": "one cell of amorphous Ta₂Zr₂O₉", "formula": "Ta16Zr16O72", "method": "Quenched from the melt with the learned potential PET-MAD, which also gave the vibrations, and relaxed with its cell in r²SCAN (our DFT code). The gap with vibrations is from one snapshot, so its difference from the gap at rest is noisy. A gap is at Γ. It passes over one filled level for every 20 anions, and up to as many empty ones that are spread over fewer than ten atoms. The optical permittivity is from r²SCAN in VASP.", "check_against_measurements": {"summary": "This method failed its check, against internal photoemission from one group on 12 channels and photoemission from seven groups on silicon. Between channels, a change in the insulator's conduction edge over the channel's valence edge was 0.68 eV off (root mean square), where 0.5 was allowed and predicting no change gives 0.70. A change of insulator was 0.69 eV off for electrons, against 0.64, and 0.87 for holes, against 0.92. Without silica, both were about twice as far off as predicting no change. Against internal photoemission, the conduction edges of insulators other than silica lay 0.5 eV too low on silicon, on average, and 0.5 eV too high on germanium. Barriers for holes were 0.7 eV too high on average, and Al₂O₃'s and HfO₂'s on silicon 0.9 to 2.3 eV too high. Nine of the alloy channels weren't compared, SiGe among them. The channel's gap, which the barrier for electrons subtracts, is unchecked, as are the density, the permittivity and the bonds.", "properties": {}}, "caveats": ["By our own rule, a cell is partly crystallised if its cations' strongest Bragg peak is over half a perfect crystal's. Glassy ones have 0.15 to 0.4 of it, and some lie between.", "The hybrid's gaps of these glasses can miss those of real films by about 2 eV either way. Silica's is 9.9 eV against a measured 8.9 (Afanas'ev and Stesmans, 2000)."], "quench_ps": 13.8, "partly_crystallised": false, "density_g_cm3": 6.219, "optical_permittivity_zz": 4.044, "gap_ev": {"r2scan": 3.992, "hse06": 5.041, "dielectric_dependent_pbe0": 5.783, "dielectric_dependent_pbe0_with_vibrations": 5.753}, "cations": {"Ta": {"anions_around": 5.688, "median_bond_angstrom": 1.96}, "Zr": {"anions_around": 6.312, "median_bond_angstrom": 2.133}}, "largest_force_left_ev_angstrom": 0.055, "structure_from_learned_potential": {"lattice_angstrom": [[11.497, 0.0, 0.0], [0.0, 11.497, 0.0], [0.0, 0.0, 11.497]], "sites_fractional": [["Ta", 0.7879, 0.8279, 0.0257], ["O", 0.6045, 0.0755, 0.6752], ["O", 0.7157, 0.583, 0.7105], ["Ta", 0.5409, 0.0952, 0.8346], ["O", 0.5408, 0.0033, 0.4242], ["O", 0.6305, 0.5713, 0.9405], ["O", 0.8356, 0.773, 0.8597], ["O", 0.2183, 0.2871, 0.2861], ["O", 0.9256, 0.9241, 0.9931], ["O", 0.2536, 0.0481, 0.038], ["O", 0.1035, 0.5363, 0.6529], ["O", 0.6037, 0.5198, 0.4463], ["O", 0.0744, 0.344, 0.8439], ["O", 0.807, 0.6153, 0.3767], ["Zr", 0.6772, 0.9887, 0.2788], ["Ta", 0.4092, 0.1021, 0.4159], ["O", 0.9568, 0.8986, 0.2319], ["O", 0.659, 0.3137, 0.3345], ["Ta", 0.177, 0.7155, 0.9332], ["Zr", 0.0593, 0.7699, 0.26], ["O", 0.3592, 0.4612, 0.4191], ["Ta", 0.3807, 0.7598, 0.6893], ["Zr", 0.1856, 0.467, 0.7811], ["O", 0.4554, 0.6209, 0.1125], ["O", 0.0771, 0.4651, 0.4104], ["O", 0.9047, 0.4558, 0.9936], ["O", 0.2095, 0.5242, 0.2012], ["Zr", 0.4421, 0.6071, 0.9417], ["O", 0.2565, 0.7209, 0.5928], ["O", 0.8607, 0.2241, 0.0902], ["O", 0.8077, 0.9653, 0.6403], ["O", 0.6993, 0.0495, 0.8709], ["Zr", 0.0804, 0.7039, 0.6098], ["Ta", 0.3831, 0.7437, 0.1934], ["O", 0.4662, 0.697, 0.3294], ["O", 0.4561, 0.003, 0.9478], ["O", 0.9806, 0.0723, 0.4726], ["O", 0.997, 0.601, 0.2525], ["Zr", 0.4252, 0.0508, 0.124], ["Ta", 0.6754, 0.7085, 0.8166], ["O", 0.8252, 0.6844, 0.0877], ["Ta", 0.8021, 0.1052, 0.7474], ["Zr", 0.9492, 0.2354, 0.5118], ["Zr", 0.1736, 0.196, 0.1306], ["O", 0.3205, 0.7463, 0.011], ["O", 0.8513, 0.4421, 0.2081], ["Ta", 0.6327, 0.6723, 0.3375], ["O", 0.9046, 0.31, 0.3527], ["O", 0.5034, 0.6798, 0.7812], ["Zr", 0.9314, 0.0529, 0.1292], ["Zr", 0.7416, 0.521, 0.07], ["Ta", 0.9162, 0.4881, 0.3583], ["Zr", 0.0494, 0.521, 0.093], ["O", 0.2338, 0.7809, 0.2496], ["O", 0.6398, 0.7977, 0.9618], ["O", 0.0842, 0.349, 0.091], ["O", 0.3072, 0.0964, 0.5384], ["O", 0.753, 0.9613, 0.1194], ["O", 0.804, 0.1184, 0.2706], ["O", 0.0733, 0.7189, 0.7954], ["O", 0.669, 0.7299, 0.503], ["O", 0.0973, 0.2568, 0.5895], ["O", 0.4706, 0.4044, 0.219], ["O", 0.294, 0.6284, 0.8176], ["O", 0.0683, 0.1035, 0.2208], ["O", 0.6718, 0.3538, 0.1005], ["O", 0.0405, 0.1505, 0.0028], ["Zr", 0.2357, 0.1947, 0.6714], ["O", 0.3787, 0.105, 0.7736], ["O", 0.9446, 0.0484, 0.7899], ["O", 0.8195, 0.2091, 0.6183], ["O", 0.6563, 0.8293, 0.7195], ["O", 0.8581, 0.4593, 0.5175], ["O", 0.1435, 0.8883, 0.9104], ["O", 0.1672, 0.0915, 0.7974], ["O", 0.8948, 0.6903, 0.5931], ["O", 0.4717, 0.8466, 0.5936], ["O", 0.4627, 0.2526, 0.4328], ["O", 0.6544, 0.5712, 0.2122], ["O", 0.3308, 0.0698, 0.2796], ["O", 0.3681, 0.2239, 0.092], ["O", 0.5476, 0.2354, 0.9076], ["Ta", 0.2745, 0.0058, 0.8796], ["Zr", 0.9837, 0.8817, 0.8218], ["O", 0.4068, 0.4425, 0.9504], ["O", 0.0384, 0.7813, 0.4377], ["O", 0.2923, 0.3472, 0.7183], ["O", 0.1459, 0.5446, 0.9477], ["Ta", 0.7792, 0.2807, 0.2275], ["O", 0.5663, 0.1071, 0.2017], ["Ta", 0.5167, 0.4004, 0.3709], ["Ta", 0.961, 0.2918, 0.9505], ["Zr", 0.492, 0.335, 0.0524], ["Ta", 0.7698, 0.6006, 0.5558], ["O", 0.6682, 0.8105, 0.2652], ["O", 0.845, 0.242, 0.8493], ["O", 0.0825, 0.7105, 0.0699], ["O", 0.7589, 0.9402, 0.4332], ["Ta", 0.2222, 0.4372, 0.334], ["O", 0.0269, 0.8769, 0.6468], ["O", 0.4576, 0.8833, 0.1701], ["Zr", 0.9253, 0.9189, 0.5025], ["Zr", 0.6393, 0.9254, 0.571], ["O", 0.3269, 0.8705, 0.7903]]}, "structure_after_r2scan": {"lattice_angstrom": [[11.349, 0.226, -0.321], [0.226, 11.608, -0.204], [-0.321, -0.204, 11.178]], "sites_fractional": [["Ta", 0.8, 0.8283, 0.0639], ["O", 0.6434, 0.0799, 0.661], ["O", 0.6947, 0.6327, 0.7106], ["Ta", 0.5563, 0.0594, 0.832], ["O", 0.5468, 0.9992, 0.4178], ["O", 0.6202, 0.594, 0.9332], ["O", 0.8101, 0.7751, 0.8739], ["O", 0.2134, 0.2954, 0.3146], ["O", 0.9159, 0.9216, 0.9943], ["O", 0.2504, 0.0393, 0.0511], ["O", 0.0939, 0.5183, 0.6757], ["O", 0.6101, 0.5461, 0.4473], ["O", 0.0864, 0.3246, 0.8556], ["O", 0.8079, 0.6236, 0.3762], ["Zr", 0.6838, 0.0028, 0.2856], ["Ta", 0.4327, 0.122, 0.3896], ["O", 0.9285, 0.8722, 0.2096], ["O", 0.6729, 0.3374, 0.3381], ["Ta", 0.159, 0.7052, 0.9371], ["Zr", 0.0577, 0.7633, 0.264], ["O", 0.3707, 0.4796, 0.4347], ["Ta", 0.3765, 0.7674, 0.6598], ["Zr", 0.1917, 0.4465, 0.7969], ["O", 0.4194, 0.6296, 0.1062], ["O", 0.0832, 0.4911, 0.4394], ["O", 0.899, 0.4435, 0.986], ["O", 0.2029, 0.5187, 0.2179], ["Zr", 0.4323, 0.6024, 0.935], ["O", 0.2557, 0.6891, 0.5776], ["O", 0.8524, 0.2239, 0.0835], ["O", 0.8136, 0.9212, 0.6672], ["O", 0.72, 0.079, 0.8689], ["Zr", 0.0814, 0.6782, 0.6172], ["Ta", 0.3752, 0.7746, 0.1811], ["O", 0.4787, 0.7291, 0.3147], ["O", 0.4321, 0.9809, 0.9245], ["O", 0.01, 0.9928, 0.4397], ["O", 0.9962, 0.599, 0.2597], ["Zr", 0.4299, 0.0701, 0.0971], ["Ta", 0.6472, 0.7443, 0.8398], ["O", 0.8349, 0.6668, 0.0829], ["Ta", 0.8166, 0.1121, 0.7291], ["Zr", 0.9869, 0.1616, 0.4487], ["Zr", 0.1756, 0.19, 0.1555], ["O", 0.3043, 0.784, 0.9973], ["O", 0.8513, 0.4488, 0.2089], ["Ta", 0.6435, 0.6912, 0.3207], ["O", 0.9214, 0.3183, 0.3548], ["O", 0.4787, 0.6961, 0.782], ["Zr", 0.9222, 0.0601, 0.1257], ["Zr", 0.7404, 0.5207, 0.0586], ["Ta", 0.9208, 0.4915, 0.3734], ["Zr", 0.04, 0.5147, 0.1005], ["O", 0.2315, 0.7993, 0.2524], ["O", 0.6372, 0.8099, 0.9984], ["O", 0.078, 0.3413, 0.1031], ["O", 0.3429, 0.0984, 0.5162], ["O", 0.7459, 0.988, 0.1171], ["O", 0.8122, 0.1319, 0.2842], ["O", 0.0423, 0.7029, 0.8086], ["O", 0.6774, 0.7545, 0.495], ["O", 0.12, 0.2007, 0.554], ["O", 0.4679, 0.4105, 0.2214], ["O", 0.2745, 0.6183, 0.8292], ["O", 0.0494, 0.1176, 0.2483], ["O", 0.6672, 0.3609, 0.0958], ["O", 0.0397, 0.14, 0.014], ["Zr", 0.2689, 0.1771, 0.6618], ["O", 0.4421, 0.1383, 0.7441], ["O", 0.955, 0.044, 0.7938], ["O", 0.8656, 0.1542, 0.5759], ["O", 0.595, 0.8894, 0.7675], ["O", 0.8494, 0.4737, 0.5249], ["O", 0.12, 0.8783, 0.9047], ["O", 0.2108, 0.0918, 0.8037], ["O", 0.893, 0.6956, 0.6], ["O", 0.4688, 0.8427, 0.5642], ["O", 0.4837, 0.2712, 0.4377], ["O", 0.6458, 0.5826, 0.1967], ["O", 0.3243, 0.0962, 0.261], ["O", 0.3445, 0.2395, 0.0915], ["O", 0.5342, 0.1648, 0.9824], ["Ta", 0.2556, 0.9685, 0.8935], ["Zr", 0.9469, 0.8722, 0.8076], ["O", 0.4178, 0.434, 0.9342], ["O", 0.0344, 0.7504, 0.4413], ["O", 0.2906, 0.3387, 0.7028], ["O", 0.1435, 0.5343, 0.9628], ["Ta", 0.7855, 0.293, 0.2287], ["O", 0.551, 0.1233, 0.2352], ["Ta", 0.5233, 0.4165, 0.3773], ["Ta", 0.9659, 0.2832, 0.9488], ["Zr", 0.4856, 0.3266, 0.0553], ["Ta", 0.7578, 0.6128, 0.5597], ["O", 0.6968, 0.818, 0.2415], ["O", 0.8525, 0.2531, 0.8209], ["O", 0.0779, 0.704, 0.0809], ["O", 0.7625, 0.953, 0.4429], ["Ta", 0.2237, 0.4469, 0.3585], ["O", 0.0439, 0.8559, 0.6551], ["O", 0.4571, 0.9066, 0.1624], ["Zr", 0.9224, 0.8808, 0.5142], ["Zr", 0.6345, 0.9263, 0.571], ["O", 0.299, 0.8784, 0.7458]]}, "run_times": ["r²SCAN and HSE06 on the channel's crystal in our DFT code (8 atoms): 26 s on 16 vCPUs (Intel Xeon).", "melt, quench and vibrations of the glass with PET-MAD, 6 runs (104 atoms): 978 to 2,252 s each on 4 vCPUs (AMD EPYC, Intel Xeon).", "r²SCAN relaxation of the glass in our DFT code, 6 runs (104 atoms): 138 to 628 s each on 16 vCPUs (AMD EPYC, Intel Xeon).", "levels of the glass in our DFT code, once with HSE06 and twice with dielectric-dependent PBE0, 6 runs (104 atoms): 210 to 450 s each on 16 vCPUs (AMD EPYC).", "melt and quench of the insulator on the channel with PET-MAD, 10 runs (208 atoms): 458 to 1,160 s each on 16 vCPUs (AMD EPYC, Intel Xeon).", "r²SCAN relaxation of the stack in our DFT code, 10 runs (208 atoms): 94 to 381 s each on 16 vCPUs (AMD EPYC, Intel Xeon)."]}